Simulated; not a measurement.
{"formula": "Zn3(HPO4)(SeO3)2·H2O", "space_group": "P-1", "property": "effective masses", "method": {"name": "r²SCAN without spin–orbit coupling or phonons, as the bare bands' conductivity masses, averaged over each edge's carriers at 300 K", "program": "The DFT code and BoltzTraP2 26.3.1", "known_error": "In our tests against HSE06 with spin–orbit coupling, r²SCAN's mean masses were 8% off for the electrons of 12 semiconductors and 13% off for the holes of nine, which were mostly too light."}, "notes": ["A carrier's mass is the harmonic mean over directions.", "The distance to the next band is the least at one k-point, among the states within 0.1 eV of the edge.", "Coordinates of k are in the reciprocal axes of the conventional cell.", "The remaining notes are on the crystal's structure and ground state.", "The gap in r²SCAN is typically 20 to 30% too narrow, by our tests."], "values": {"electron_mass_mₑ": 3.0, "electron_masses_by_direction_mₑ": {"at 10° from [1−10]": 1.7, "at 16° from the normal to the ab plane": 4.0, "at 16° from [110]": 6.3}, "electron_density_of_states_mass_mₑ": 4.2, "effective_density_of_conduction_states_at_300_K_per_cm3": 2.1e+20, "conduction_bottom_at": "near k = (0.33, 0.33, 0.44)", "distance_to_the_next_conduction_band_eV": 0.07, "hole_mass_mₑ": 2.7, "hole_masses_by_direction_mₑ": {"at 8° from [1−1−1]": 1.4, "at 22° from [11−1]": 2.9, "at 13° from [1−11]": 15}, "hole_density_of_states_mass_mₑ": 3.6, "effective_density_of_valence_states_at_300_K_per_cm3": 1.7e+20, "valence_top_at": "zone-boundary point k = (0, 0.5, 0.5)", "distance_to_the_next_valence_band_eV": 0.09}, "structure": {"cell": {"a": 7.856, "b": 8.049, "c": 8.827, "alpha": 66.28, "beta": 68.69, "gamma": 69.78}, "sites": [["Zn", "1a", 0, 0, 0], ["Zn", "1h", 0.5, 0.5, 0.5], ["Zn", "2i", 0.0296, 0.6649, 0.805], ["Zn", "2i", 0.1719, 0.3056, 0.5836], ["H", "2i", 0.1267, 0.9652, 0.3011], ["H", "2i", 0.1857, 0.0534, 0.4008], ["H", "2i", 0.414, 0.8911, 1.0254], ["P", "2i", 0.3165, 0.2451, 0.8868], ["Se", "2i", 0.214, 0.5683, 0.2175], ["Se", "2i", 0.3406, 0.8431, 0.6905], ["O", "2i", 0.0454, 0.44, 0.3299], ["O", "2i", 0.0604, 0.7769, 0.2354], ["O", "2i", 0.1442, 0.0793, 0.2995], ["O", "2i", 0.1452, 0.8217, 0.865], ["O", "2i", 0.1587, 0.3943, 0.9537], ["O", "2i", 0.264, 0.0571, 0.9588], ["O", "2i", 0.2729, 0.0568, 0.5511], ["O", "2i", 0.2959, 0.7026, 0.6145], ["O", "2i", 0.3098, 0.4908, 0.3855], ["O", "2i", 0.3632, 0.3063, 0.6898], ["O", "2i", 0.4927, 0.2319, 0.9386]], "relaxed_in": "r²SCAN", "starting_structure": "a measured one from the Crystallography Open Database"}, "ground_state": {"method": "r²SCAN", "program": "dft", "energy_above_hull_meV_per_atom": 0, "magnetic_order": "none"}, "run_times": {"this_property": ["r²SCAN single point with band energies, 6 runs (40 atoms, 3×3×3 k-mesh): from 9 s (bands at 1 k-point) to 58 s (bands at 320 k-points) on 16 vCPUs (AMD EPYC), summing to 4.1 min.", "BoltzTraP2, band interpolation and Boltzmann transport (40 atoms, 10 bands, 534 irreducible k-points): 11 s on 4 vCPUs (AMD EPYC).", "Together these used 67 vCPU-minutes."]}}